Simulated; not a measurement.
{"material": "amorphous Ti₅₁Al₃₁Nb₁₈ oxide", "nominal_atomic_percent": {"Al": 10.56, "Nb": 6.13, "O": 65.93, "Ti": 17.38}, "how_its_cells_were_made": "The learned potential PET-MAD-S 1.6 cooled 6 melts of about 98 atoms (starting temperature 3000 to 3500 K) at 67 to 78 K/ps, with its pressure corrected to DFT's, to 45% of their starting temperature, and then to 300 K in a few ps. VASP, in r²SCAN+rVV10 without spin, then relaxed each glass's atoms and volume at 0 K. Springs kept the hot anions from pairing. So fast a quench leaves more disorder than a real glass has, and the composition may really crystallise or unmix.", "cells": 6, "density": {"method": "The volume that VASP's r²SCAN+rVV10 gave after the learned potential's quench.", "known_error": "It was 4% from the measured density (root mean square) in 45 oxide glasses and dense films.", "g_per_cm3": 3.91}, "thermal_conductivity": {"method": "Calculated by the harmonic theory of Allen and Feldman, in r²SCAN+rVV10 without spin, by our plane-wave PAW DFT code. That relaxed each cell's atoms again at its volume, to 0.003 eV/Å, and found its force constants by perturbation theory, at 500 eV and Γ. They were interpolated to 4×4×4 wavevectors, with the long-ranged forces of the Born charges. A mode's diffusivity sums its couplings to the others by the heat flux, and we gave that sum's delta function a Gaussian's standard deviation of 1.3 to 1.4 meV, which is four spacings of the lower half of the modes. The modes have Bose–Einstein statistics, and the structure is frozen at every temperature. Anharmonicity, the long free paths of sound waves, any electrons' heat and a film's interfaces are left out.", "known_error": "It usually reads low, and it failed its check on films. For about 55 bulk oxide glasses at room temperature, it gave a median 0.8 of the measured value, and 0.65 to 1.1 for eight in ten. About a quarter of those were measured as diffusivities, which we multiplied by our own heat capacities. For 19 oxide and nitride films the median was 0.8 too, but that range was 0.5 to 1.6, and it predicted the changes between one laboratory's films no better than assuming none. In–Zn and In–Ga–Zn oxides read 0.45 to 0.75, and no oxide of Hf or Zr could be checked. Other temperatures are nearly unchecked, and the cold values can be much lower still, as Si₃N₄'s was at 100 K.", "numerical_tests": "In tests on three to fourteen oxide cells each, other k-points, a higher cutoff or HSE06 moved the value at 300 K by under 2%. Twice the atoms moved Al₂O₃'s by 2%, and SiO₂'s by −1 ± 8%. VASP's force constants, with our own sum, agreed within 3% in two cells.", "at_300_k_w_per_m_k": 1.13, "its_standard_error_over_the_cells": 0.03, "by_cell_at_300_k_w_per_m_k": {"1": 1.13, "2": 1.19, "3": 1.16, "4": 1.12, "5": 0.997, "6": 1.16}, "thermal_diffusivity_at_300_k_mm2_per_s": 0.45, "by_temperature_w_per_m_k": {"100 K": 0.486, "150 K": 0.725, "200 K": 0.903, "250 K": 1.03, "300 K": 1.13, "400 K": 1.25, "500 K": 1.32, "600 K": 1.36}}, "minimum_thermal_conductivity": {"method": "Cahill and Pohl's formula, for comparison, with the speeds of sound from Voigt's averages of VASP's r²SCAN+rVV10 elastic constants. For those a learned potential proposed how the ions follow a strain.", "known_error": "For about 75 oxides and nitrides, the value at 300 K was a median 1.0 times the measured one, and 0.7 to 1.6 for eight in ten. Such cells' Young's moduli average about a fifth under the measured ones, so the speeds are probably a tenth low.", "longitudinal_and_transverse_speeds_km_per_s": [6.64, 3.53], "at_300_k_w_per_m_k": 1.2, "at_high_temperature_w_per_m_k": 1.5}, "thermodynamics": {"method": "Our harmonic sums over the same r²SCAN+rVV10 modes of our DFT code, at constant volume.", "known_error": "They weren't checked against measurements. They leave out anharmonicity, expansion, the glass transition and the configurational entropy.", "heat_capacity_j_per_g_k": {"100 K": 0.219, "150 K": 0.362, "200 K": 0.48, "250 K": 0.571, "300 K": 0.64, "400 K": 0.732, "500 K": 0.786, "600 K": 0.82}, "vibrational_entropy_at_300_k_j_per_k_and_mole_of_atoms": 16.1, "zero_point_energy_mev_per_atom": 79.1}, "vibrations": {"method": "Our sums over the same harmonic r²SCAN+rVV10 modes and Allen–Feldman diffusivities of our DFT code, with the cells pooled. A participation ratio is 1 where all atoms share a mode's energy equally.", "known_error": "They weren't checked against measurements. In four cells of various glasses, VASP's wavenumbers agreed within about 5 cm⁻¹ (root mean square). So small a cell describes the lowest band poorly, and overstates a localised mode's participation ratio.", "columns": ["per cent of the modes", "their mean diffusivity in mm²/s", "per cent of the conductivity at 300 K", "their mean participation ratio at Γ", "per cent of the infrared intensity at Γ, by the Born charges of every cell"], "by_wavenumber_per_cm": {"0 to 100": [4.3, 0.908, 12.2, 0.3, 0.4], "100 to 200": [14.4, 0.552, 23.9, 0.41, 4.3], "200 to 300": [17.1, 0.477, 22.9, 0.47, 10.3], "300 to 400": [15.2, 0.413, 15.8, 0.47, 17.3], "400 to 500": [13.8, 0.345, 10.4, 0.42, 17.6], "500 to 600": [11.7, 0.301, 6.5, 0.37, 19.0], "600 to 700": [8.9, 0.298, 4.0, 0.31, 14.7], "700 to 800": [6.4, 0.311, 2.4, 0.27, 8.1], "800 to 900": [5.4, 0.294, 1.5, 0.2, 5.0], "900 to 1000": [2.7, 0.236, 0.5, 0.1, 3.0], "1000 to 1100": [0.2, 0.13, 0.0, 0.04, 0.3]}}, "dielectric_response": {"method": "Perturbation theory in r²SCAN+rVV10 by our DFT code, on a shifted 2×2×2 mesh, with the ions' part from the harmonic modes at Γ. One soft mode can dominate that part in a cell, so these are medians over every cell.", "known_error": "These weren't themselves checked against measurements. In 356 oxide cells both constants were a median 2% above those of a method in VASP, whose static constant erred by about 25% against measured oxides. That one was 1.6 to 1.8 times too high for five of nine films with much La or Zr, and only 0.4 to 0.6 of the four highest measured constants, those of Nb₂O₅, SrTa₂O₆, LaLuO₃ and a bismuth borate.", "electronic_dielectric_constant": 4.61, "static_dielectric_constant": 19.6, "mean_born_charges_e": {"Al": 3.33, "Nb": 5.77, "O": -2.34, "Ti": 4.86}}, "run_times": ["r²SCAN+rVV10 relaxation, perturbation theory with a field and Allen–Feldman sums in our DFT code, 6 runs (97 to 102 atoms): 412 to 537 s each on 16 vCPUs (AMD EPYC)."]}